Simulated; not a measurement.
{"formula": "C12H6Br2Cu2FeN8", "space_group": "C2/c", "property": "surface energy and band edges", "of": {"face": "(1 1 -1)", "termination": "HN (out of CuCH3N2), with N at 0.17 Å, Br at 0.45 Å, C at 0.66 Å, half a plane of C at 1.03 Å, C (out of CBr) at 1.20 Å, Br (out of CBr) at 1.71 Å, half a plane of C at 1.98 Å, CH at 2.36 Å, CuCH2N (out of CuCH3N2) at 3.01 Å and CN at 3.54 Å beneath it as cut"}, "method": {"name": "r²SCAN+rVV10 on a slab", "program": "dft"}, "notes": ["The cut isn't flat, but goes round some atoms.", "The cut breaks 1.7 Cu–N (2.07 Å) and 1.7 Fe–N (1.91 Å) bonds per nm², for the two new faces together.", "The slab is bare and stoichiometric. A learned potential (PET-OMat) chose its cut and starting positions, from which r²SCAN+rVV10 relaxed it.", "The remaining notes are on the crystal's structure and ground state.", "r²SCAN+rVV10 puts Cu's and Ag's filled d levels too high, so such a compound's gap is typically 0.6 to 1.1 eV too narrow, and can close."], "caution": "Some of these results are doubtful; see the notes after them.", "structure": {"cell": {"a": 13.172, "b": 9.22, "c": 12.991, "beta": 92.11}, "sites": [["Cu", "8f", 0.0665, 0.1192, 0.6882], ["Fe", "4c", 0.25, 0.25, 0], ["C", "8f", 0.0804, 0.1621, 0.8453], ["C", "8f", 0.1218, 0.3389, 0.5273], ["C", "8f", 0.1393, 0.0403, 0.1397], ["C", "8f", 0.1455, 0.4225, 0.6903], ["C", "8f", 0.1521, 0.4717, 0.489], ["C", "8f", 0.1765, 0.4451, 0.1539], ["N", "8f", 0.119, 0.3116, 0.6277], ["N", "8f", 0.1419, 0.2079, 0.9041], ["N", "8f", 0.1845, 0.1291, 0.0967], ["N", "8f", 0.1821, 0.4209, 0.0521], ["H", "8f", 0.1439, 0.4003, 0.7719], ["H", "8f", 0.1561, 0.4898, 0.4073], ["H", "8f", 0.1994, 0.3578, 0.2052], ["Br", "8f", 0.087, 0.1917, 0.4321]], "relaxed_in": "r²SCAN+rVV10", "starting_structure": "a measured one from the Crystallography Open Database", "slab": {"atoms": 124, "thickness_A": 13.2, "surface_cell": {"a": 8.04, "b": 15.07, "gamma": 81.0}}}, "values": {"surface_energy_J_per_m2": null, "ionisation_energy_eV": null, "electron_affinity_eV": null}, "ground_state": {"method": "r²SCAN+rVV10", "program": "dft", "energy_above_hull_meV_per_atom": 336, "magnetic_order": "none"}, "notes_on_the_results": {"notes": ["More than 3.5 Å below the face, neighbouring atoms move 0.5 Å against each other as the slab relaxes, so it may no longer be a piece of this crystal. So its figures are unreliable, and none is given as a value.", "The remaining notes are on the crystal's structure and ground state.", "Its volume ends 6% smaller than in the measured structure from which it began."], "on_the_method": {"known_error": "None applies, since it gives no value."}}, "run_times": {"this_property": ["The learned potential PET-OMat, first guess at the structure, which DFT may not use (62 atoms): 13 s on 4 vCPUs (Intel Xeon).", "The learned potential PET-OMat, screening and relaxations of candidate slabs, 4 runs: from 6.9 min (at most 128 atoms, 1 face) to 27 min (at most 128 atoms, 7 faces) on 16 vCPUs (AMD EPYC), summing to 72 min.", "r²SCAN+rVV10 relaxation in a fixed cell, 7 runs (4 k-points, cell with vacuum): from 31 s (62 atoms, 7 steps) to 3.5 min (186 atoms, 14 steps) on 16 vCPUs (AMD EPYC), summing to 11 min.", "r²SCAN+rVV10 single point, 13 runs: from 9 s (62 atoms, 18 k-points) to 63 s (186 atoms, 6 k-points, cell with vacuum) on 16 vCPUs, summing to 6.1 min.", "r²SCAN+rVV10 single point with band energies, 5 runs: from 9 s (62 atoms, 24 k-points, bands at 1 k-point) to 2.6 min (186 atoms, 6 k-points, bands at 12 k-points, cell with vacuum) on 16 vCPUs, summing to 6.7 min.", "HSE06 single point with band energies (62 atoms, 18 k-points, bands at 3 k-points): 99 s on 32 vCPUs (Intel Xeon).", "HSE06 single point, 2 runs (cell with vacuum): 36 s (62 atoms, 4 k-points) and 63 s (124 atoms, 2 k-points) on 16 vCPUs (AMD EPYC).", "Together these used 27 vCPU-hours.", "These runs were for 4 cuts of its faces together."]}}